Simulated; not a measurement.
{"material": "amorphous SiO₂/largely crystalline HfO₂ with an oxide layer of 75% Na and 25% Tb", "family": "dipole layers between amorphous silica and largely crystalline hafnia", "design": {"dopant": "Na", "codopant": "Tb", "share": 25}, "added_cations_1e14_per_cm2": {"Na": 5.44, "Tb": 1.81}, "method": "Learned potentials made this structure. NEP89 quenched the two films, and PET-MAD relaxed them, and then, with every mass set to 25 u, melted the middle of the stack at 5000 K, held it at 3200 K for 4.5 ps, cooled it to 1400 K in 9 ps and then to 100 K, and relaxed it. r²SCAN in our DFT code at 500 eV (PAW, Γ point, dipole correction) then relaxed it for up to 12 steps, towards 0.12 eV/Å. Atoms tagged 0 stayed where the potentials put them, and those tagged 2 moved as one body. The undoped stacks' and crystalline oxides' values were calculated beforehand in our DFT code, with the same PAW files. A threshold shift is the vacuum step of a blank, which is the same stack with a layer of HfO₂, less this stack's. The learned potential is poor for open 4f shells, so it melted Y in place of Tb, and only the DFT relaxation tells the two apart. There Tb is trivalent, with its 4f electrons held in the core, so their levels are left out of the gap.", "check_against_measurements": "This method missed its check: for six elements, differences between mean shifts were 0.32 V off, where 0.25 was allowed and predicting no change gives 0.44. That supports a large change's direction, and not its size. The other quantities are unchecked. No measured shift was compared for Na. No measured shift was compared for Tb.", "limits": "There is no silicon channel, gate metal or fixed charge, and the layer was put at the interface by hand. The potentials have no explicit long-range electrostatics. PET-MAD's energies favour large dipoles more than r²SCAN's do, so it probably exaggerates differences between layers. The slab's free faces can set its gap. The melt's height is fixed by an assumed volume for each oxide, which the added thickness mostly repeats.", "note": "This is one small glass. Its step scatters from glass to glass by 0.6 to 1.2 V, depending on the layer, so only the mean of many is a prediction. A state's shares are as our DFT code divides it among the atoms, and another division would give other shares.", "caution": "Some of these results are doubtful; see the notes after them.", "zero_of_the_shifts": "The blank only adds HfO₂ to HfO₂, which should shift nothing, yet its vacuum step lies 0.26 ± 0.05 V from that of the stack with no layer, for an unknown cause. So the zero of these shifts is unsure by about that much, and those from the blank were mostly more negative than the measured ones.", "threshold_shift_of_all_cells_V": {"mean": -1.317, "standard_error": 0.083, "cells": 126, "mean_from_the_stack_with_no_layer": -1.059}, "r2SCAN": {"vacuum_step_hafnia_less_silica_eV": 0.025, "slab_gap_eV": 4.232, "highest_filled_state_shares": {"O": 0.95, "Si": 0.0, "Hf": 0.04, "Na": 0.0, "Tb": 0.0}, "lowest_empty_state_shares": {"O": 0.7, "Si": 0.24, "Hf": 0.01, "Na": 0.04, "Tb": 0.01}, "threshold_shift_V": -1.421, "largest_force_left_eV_per_angstrom": 0.714, "dopants": {"Na": {"effective_coordination_number": 4.31, "oxygen_bond_angstrom": 2.398, "share_of_its_oxygens_on_Si": 0.62, "share_of_its_oxygens_on_Hf": 0.38}, "Tb": {"effective_coordination_number": 6.12, "oxygen_bond_angstrom": 2.291, "share_of_its_oxygens_on_Si": 0.4, "share_of_its_oxygens_on_Hf": 0.7}}, "Si_O_Si_bridges": 44, "oxygens_on_one_Si": 8, "O_O_bonds": 0}, "structure_from_the_learned_potentials": {"cell_angstrom": [10.5, 10.5, 28.0], "elements": "O O Si O Si O O O O O Si Si O O O O O O O Si O O Si O O O O O Si O O O O Si O Si O Si O O Si O O O Si O O O Si O Si Si Si Si Si O O O O O O O O O Si Si Si Si O Si O Si O O O Hf O O O O O O O Hf Hf O O O O O Hf Hf O O O O O O Hf Hf O O Hf O Hf O O Hf Hf O Hf Hf O O Hf O Hf O O Hf O O O O O O Hf O Hf O O Hf O O O Hf O Hf Hf O O Hf Hf O Na Na O O O Na O Tb O Na Tb O Na Na", "tags": "11101100100001111100010011001010101110101001101101000000001100000111111121221212111222211121221111211111122112211222122221212222112211121122211211111111111111", "positions_angstrom": [[3.256, 3.085, 11.348], [10.267, 3.795, 8.949], [1.204, 0.59, 9.021], [2.556, 7.418, 8.49], [1.862, 2.282, 11.645], [9.592, 5.194, 10.882], [2.048, 0.667, 7.663], [3.734, 3.728, 5.729], [1.432, 9.59, 9.604], [0.396, 8.59, 7.445], [4.088, 7.032, 8.14], [5.14, 9.681, 6.61], [4.251, 5.845, 7.052], [0.312, 7.662, 14.369], [2.792, 7.406, 13.502], [7.826, 1.313, 13.33], [0.128, 7.396, 9.7], [3.847, 4.176, 13.654], [7.866, 5.01, 7.34], [4.957, 4.532, 6.414], [5.914, 10.472, 7.812], [8.011, 0.068, 9.348], [1.022, 4.642, 8.303], [4.654, 8.32, 7.35], [5.542, 2.34, 12.655], [6.337, 8.813, 9.994], [7.579, 8.41, 7.641], [7.849, 2.363, 8.08], [9.906, 3.61, 10.532], [9.134, 9.117, 5.568], [6.937, 3.502, 14.683], [1.551, 3.405, 7.391], [7.123, 4.231, 9.701], [1.189, 8.236, 8.793], [4.692, 9.291, 14.061], [0.4, 6.119, 10.628], [4.972, 7.602, 12.104], [7.139, 3.821, 8.16], [5.234, 4.667, 11.493], [9.204, 5.132, 5.197], [4.452, 3.505, 12.344], [6.347, 9.361, 5.535], [3.873, 10.435, 5.937], [1.581, 5.303, 9.696], [4.373, 7.755, 13.757], [7.524, 7.031, 5.454], [7.033, 6.433, 11.056], [10.21, 0.991, 8.554], [2.306, 0.413, 6.079], [1.705, 1.454, 10.262], [7.704, 5.474, 5.792], [7.001, 9.549, 8.635], [0.225, 5.644, 5.585], [2.143, 3.384, 5.849], [7.676, 8.526, 6.016], [5.615, 3.677, 7.631], [6.231, 4.824, 5.385], [2.024, 1.841, 5.346], [4.808, 6.758, 9.575], [8.953, 2.292, 10.486], [0.423, 7.21, 5.129], [0.58, 5.734, 7.179], [1.295, 9.807, 5.414], [1.266, 4.502, 5.02], [0.193, 8.676, 5.854], [5.809, 7.445, 10.715], [6.826, 4.815, 11.16], [8.765, 1.473, 9.084], [1.095, 6.529, 11.987], [7.082, 2.7, 13.289], [1.888, 1.651, 13.105], [1.334, 6.667, 13.632], [9.17, 6.973, 21.145], [1.739, 2.811, 17.728], [7.421, 9.725, 22.918], [5.673, 8.436, 22.539], [3.95, 0.357, 19.341], [2.175, 4.453, 20.955], [3.884, 8.361, 18.843], [3.924, 2.043, 22.977], [8.876, 8.234, 16.938], [0.595, 3.319, 11.587], [7.383, 3.208, 19.27], [9.177, 3.194, 22.543], [0.422, 0.609, 21.444], [5.678, 4.444, 20.958], [0.426, 2.043, 22.972], [5.69, 0.476, 17.385], [0.383, 0.404, 19.23], [3.963, 3.175, 19.046], [9.171, 8.437, 22.537], [9.159, 9.527, 18.778], [3.918, 9.727, 22.913], [7.422, 7.285, 22.965], [5.789, 5.643, 17.257], [0.419, 10.147, 15.82], [3.973, 5.753, 19.231], [0.193, 2.341, 15.423], [7.422, 5.854, 21.439], [7.434, 1.764, 17.891], [7.372, 0.417, 19.371], [9.31, 2.793, 17.699], [5.63, 9.514, 18.833], [2.379, 0.359, 17.29], [2.19, 9.517, 18.765], [3.92, 7.287, 22.965], [3.922, 4.482, 22.911], [2.327, 4.449, 18.692], [0.333, 1.355, 17.125], [0.418, 9.728, 22.909], [3.921, 5.856, 21.439], [7.424, 6.974, 17.645], [7.407, 5.727, 19.326], [7.426, 2.041, 22.98], [3.923, 0.609, 21.451], [0.424, 4.484, 22.906], [4.02, 6.979, 17.263], [5.676, 9.695, 20.96], [2.173, 6.975, 21.141], [5.677, 3.191, 22.545], [2.175, 1.723, 21.157], [3.067, 5.154, 16.886], [5.672, 6.969, 21.148], [0.422, 8.498, 18.453], [2.17, 9.699, 20.955], [9.175, 4.448, 20.955], [2.175, 3.195, 22.541], [5.676, 1.72, 21.164], [3.924, 1.726, 17.627], [5.82, 2.989, 17.302], [9.173, 1.723, 21.159], [7.424, 0.606, 21.452], [0.468, 5.234, 19.188], [8.744, 5.503, 17.145], [7.445, 8.402, 19.107], [2.171, 8.439, 22.534], [2.342, 8.027, 16.765], [5.678, 4.34, 18.874], [0.422, 5.858, 21.433], [7.427, 4.481, 22.913], [9.166, 9.698, 20.958], [9.101, 4.451, 18.789], [0.34, 8.297, 16.269], [0.423, 7.288, 22.961], [2.735, 10.405, 14.816], [9.952, 0.817, 13.927], [3.754, 2.405, 15.755], [1.194, 5.229, 14.286], [5.772, 8.194, 17.173], [6.28, 9.726, 15.566], [8.883, 0.392, 17.31], [5.102, 4.311, 15.531], [4.823, 6.718, 14.937], [5.94, 0.035, 12.471], [1.99, 3.321, 14.828], [7.622, 3.924, 12.25], [3.294, 5.958, 11.332], [9.153, 4.096, 15.413]]}, "structure_after_r2SCAN": {"cell_angstrom": [10.5, 10.5, 28.0], "elements": "O O Si O Si O O O O O Si Si O O O O O O O Si O O Si O O O O O Si O O O O Si O Si O Si O O Si O O O Si O O O Si O Si Si Si Si Si O O O O O O O O O Si Si Si Si O Si O Si O O O Hf O O O O O O O Hf Hf O O O O O Hf Hf O O O O O O Hf Hf O O Hf O Hf O O Hf Hf O Hf Hf O O Hf O Hf O O Hf O O O O O O Hf O Hf O O Hf O O O Hf O Hf Hf O O Hf Hf O Na Na O O O Na O Tb O Na Tb O Na Na", "tags": "11101100100001111100010011001010101110101001101101000000001100000111111121221212111222211121221111211111122112211222122221212222112211121122211211111111111111", "positions_angstrom": [[3.332, 3.069, 11.469], [10.265, 3.824, 8.963], [1.214, 0.602, 9.015], [2.556, 7.418, 8.49], [1.95, 2.181, 11.61], [9.709, 5.186, 10.967], [2.048, 0.667, 7.663], [3.734, 3.728, 5.729], [1.415, 9.6, 9.603], [0.396, 8.59, 7.445], [4.088, 7.032, 8.14], [5.14, 9.681, 6.61], [4.251, 5.845, 7.052], [0.372, 8.49, 13.972], [2.871, 7.947, 13.257], [7.822, 1.477, 13.419], [0.123, 7.361, 9.646], [3.843, 4.743, 13.488], [7.866, 5.01, 7.34], [4.957, 4.532, 6.414], [5.914, 10.472, 7.812], [8.001, 0.09, 9.344], [1.022, 4.642, 8.303], [4.654, 8.32, 7.35], [5.565, 2.673, 12.974], [6.345, 8.845, 9.955], [7.579, 8.41, 7.641], [7.849, 2.363, 8.08], [9.988, 3.605, 10.566], [9.134, 9.117, 5.568], [7.283, 3.815, 14.755], [1.551, 3.405, 7.391], [7.198, 4.25, 9.683], [1.189, 8.236, 8.793], [4.898, 9.744, 13.751], [0.476, 6.144, 10.632], [5.054, 7.728, 12.027], [7.139, 3.821, 8.16], [5.276, 4.71, 11.363], [9.204, 5.132, 5.197], [4.459, 3.724, 12.403], [6.347, 9.361, 5.535], [3.873, 10.435, 5.937], [1.625, 5.295, 9.688], [4.457, 8.231, 13.554], [7.524, 7.031, 5.454], [7.091, 6.485, 10.996], [10.21, 0.995, 8.565], [2.306, 0.413, 6.079], [1.84, 1.574, 10.086], [7.704, 5.474, 5.792], [7.001, 9.549, 8.635], [0.225, 5.644, 5.585], [2.143, 3.384, 5.849], [7.676, 8.526, 6.016], [5.615, 3.677, 7.631], [6.231, 4.824, 5.385], [2.024, 1.841, 5.346], [4.849, 6.77, 9.545], [8.979, 2.317, 10.497], [0.423, 7.21, 5.129], [0.58, 5.734, 7.179], [1.295, 9.807, 5.414], [1.266, 4.502, 5.02], [0.193, 8.676, 5.854], [5.855, 7.48, 10.666], [6.873, 4.874, 11.113], [8.774, 1.491, 9.102], [1.192, 6.712, 11.927], [7.19, 2.922, 13.408], [1.921, 1.243, 12.861], [1.37, 7.336, 13.479], [9.4, 7.779, 20.852], [1.904, 3.606, 17.413], [7.651, 10.532, 22.626], [5.904, 9.243, 22.246], [4.198, 1.108, 19.067], [2.405, 5.259, 20.662], [4.052, 9.147, 18.437], [4.155, 2.849, 22.685], [9.125, 8.929, 16.708], [0.681, 3.255, 11.592], [7.622, 3.972, 18.949], [9.407, 4.0, 22.25], [0.652, 1.415, 21.152], [5.909, 5.251, 20.666], [0.656, 2.849, 22.679], [5.927, 1.175, 17.074], [0.594, 1.166, 18.94], [4.159, 3.906, 18.817], [9.402, 9.244, 22.244], [9.39, 10.262, 18.483], [4.148, 10.533, 22.62], [7.652, 8.092, 22.673], [6.029, 6.32, 16.96], [0.648, 10.774, 15.654], [4.179, 6.516, 18.92], [0.483, 3.011, 15.112], [7.652, 6.66, 21.146], [7.677, 2.518, 17.573], [7.613, 1.193, 19.062], [9.57, 3.513, 17.436], [5.852, 10.242, 18.522], [2.599, 1.111, 17.046], [2.386, 10.322, 18.555], [4.15, 8.094, 22.672], [4.153, 5.289, 22.618], [2.559, 5.175, 18.484], [0.539, 2.042, 16.819], [0.648, 10.534, 22.617], [4.151, 6.662, 21.146], [7.64, 7.704, 17.366], [7.634, 6.489, 19.038], [7.657, 2.847, 22.687], [4.153, 1.415, 21.158], [0.654, 5.29, 22.614], [4.232, 7.679, 16.912], [5.906, 10.502, 20.668], [2.403, 7.782, 20.848], [5.907, 3.997, 22.253], [2.406, 2.529, 20.864], [3.322, 5.747, 16.618], [5.902, 7.776, 20.856], [0.7, 9.235, 18.18], [2.4, 10.505, 20.662], [9.405, 5.254, 20.663], [2.406, 4.001, 22.248], [5.906, 2.526, 20.871], [4.195, 2.432, 17.391], [5.976, 3.69, 17.11], [9.403, 2.53, 20.866], [7.654, 1.412, 21.159], [0.694, 5.987, 18.895], [8.931, 6.196, 16.832], [7.659, 9.164, 18.818], [2.402, 9.246, 22.242], [2.547, 8.545, 16.256], [5.894, 5.086, 18.61], [0.652, 6.664, 21.14], [7.657, 5.288, 22.621], [9.397, 10.505, 20.666], [9.33, 5.192, 18.488], [0.561, 8.923, 15.971], [0.653, 8.094, 22.668], [2.995, 10.99, 14.656], [10.268, 1.222, 13.733], [3.999, 3.069, 15.521], [1.152, 6.096, 14.456], [6.001, 8.894, 16.865], [6.636, 10.501, 15.172], [9.096, 1.11, 17.004], [5.37, 4.908, 15.296], [4.889, 7.241, 14.771], [6.044, 0.417, 12.222], [2.197, 4.334, 15.16], [7.671, 4.038, 12.233], [3.356, 6.115, 11.476], [9.401, 4.786, 15.096]]}, "notes_on_the_results": {"known_limit": "Where our DFT code holds a lanthanide's 4f shell in the core, it uses pslibrary's PAW files with an added f projector. That projector was set by agreement with VASP, so a repeat in VASP isn't wholly independent. "}, "run_times": ["melt and quench of 2 cells with the learned potential PET-MAD, 64 runs (158 atoms): 2,491 to 6,196 s each on 4 vCPUs (AMD EPYC, Intel Xeon).", "r²SCAN relaxation in our DFT code, 127 runs (158 atoms): 100 to 1,220 s each on 16 vCPUs (AMD EPYC, Intel Xeon).", "HSE06 single point in our DFT code, 4 runs (158 atoms): 748 to 918 s each on 16 vCPUs (Intel Xeon)."]}